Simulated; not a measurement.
{"formula": "LiBaP", "space_group": "P6_3/mmc", "property": "refractive index and optical absorption", "method": {"name": "r²SCAN+rVV10 by independent particles, moved to HSE06's gap, without excitons, local fields, phonons or spin–orbit coupling", "program": "dft", "known_error": "In our tests on 54 crystals with direct gaps over 1.2 eV, it missed the refractive index measured below the gap by 3% on average, while Abbe numbers were about a quarter too high, and absorption near the edge was often only half the measured."}, "notes": ["The onsets share the error of HSE06's gap. In our tests on 150 semiconductors to which it gave 1 to 4 eV, HSE06 missed the measured gap by 0.3 eV on average, and was up to about 1 eV too narrow in ionic ones.", "The remaining notes are on the crystal's structure and ground state.", "The gap in r²SCAN+rVV10 is typically 20 to 30% too narrow, by our tests."], "caution": "Some of these results are doubtful; see the notes after them.", "values": {"refractive_index_at_long_wavelengths": 2.72, "electronic_permittivity": 7.38, "refractive_index_at_589_nm": 3.34, "refractive_index_at_589_nm_by_polarisation": {"across c": 3.29, "along c": 3.46}, "birefringence_at_long_wavelengths": 0.212, "birefringence_at_589_nm": 0.167, "abbe_number": null, "onset_of_direct_absorption_at_1_per_μm_eV": 1.72, "onset_above_band_gap_eV": 0.04, "onset_of_direct_absorption_at_10_per_μm_eV": 2.27, "direct_absorption_at_589_nm_per_μm": 3.9, "efficiency_of_an_ideal_solar_cell_0.5_μm_thick_by_direct_absorption_percent": 27.1}, "structure": {"cell": {"a": 4.501, "c": 8.673}, "sites": [["Li", "2c", "1/3", "2/3", 0.25], ["Ba", "2a", 0, 0, 0], ["P", "2d", "1/3", "2/3", 0.75]], "relaxed_in": "r²SCAN+rVV10", "starting_structure": "a calculated one from the Materials Project"}, "ground_state": {"method": "r²SCAN+rVV10", "program": "dft", "energy_above_hull_meV_per_atom": 0, "magnetic_order": "none"}, "notes_on_the_results": {"notes": ["Every transition is moved up by 0.34 eV, which makes the least direct gap 1.68 eV, as in HSE06. That is also its band gap, to within 0.02 eV.", "The transition across r²SCAN+rVV10's least direct gap, at Γ, is allowed: its Kane energy 2|p|²/m is 2.65 eV, as a mean over polarisations (0.02 across c and 7.9 along c). That is summed over the 3 transitions within about 0.03 eV of the lowest.", "Some polarisation reaches 1 per μm at 1.69 eV, and at 2.18 eV all of them do, a spread of 0.49 eV. By axis, it is first reached at 2.18 eV across c and 1.69 eV along c.", "Up to 9 eV, the mean ε₂, smoothed, has peaks of 8.6 at 3.5 eV, 7.4 at 4.9 eV and 8.8 at 5.9 eV.", "Light of 589 nm lies above the direct gap, so the index there is the real part of a complex one, which we haven't tested and which can change fast with the wavelength. The mean index rises by 0.2548 from 656 to 486 nm, for an Abbe number of 9.2, which doesn't count, since the crystal absorbs at or near those wavelengths.", "Sunlight (AM1.5G) offers 23.1 mA/cm² above the band gap of 1.68 eV, of which a film 500 nm thick on a mirror, with no reflection at its front, absorbs 21.4. With only the radiative loss of a perfect absorber with that gap, a film's efficiency would be 27.1%."]}, "run_times": {"this_property": ["HSE06 single point with band energies (6 atoms, 108 k-points, bands at 2 k-points): 11 s on 16 vCPUs (AMD EPYC).", "r²SCAN+rVV10 single point with independent-particle optics, 2 runs (6 atoms, 144 k-points): 9 s (1 k-point for the optics, 20 empty bands) and 85 s (39 empty bands) on 4 vCPUs (AMD EPYC).", "Together these used 9.2 vCPU-minutes."]}}